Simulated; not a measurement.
{"film": "RuAl", "face": "RuAl(100)", "precursor": "Ru(chd)(CO)3", "co_reactants": ["Al(CH3)3", "H2"], "abbreviations": {"chd": "1,3-cyclohexadiene, C6H8", "C6H6": "benzene, C6H6"}, "about": "A calculated cycle of thermal atomic layer deposition (ALD), in growth on one face of the film itself, so it says nothing of nucleation on another material. Its values are calculated, and use a measurement only where they say so. The precursor and the process may never have been tried, and volatility wasn't calculated. * marks an adsorbed species, (g) a gas and (s) a solid. Formulas show which atoms are joined, and no multiple bonds.", "caveat": "In rev-vdW-DF2's tests of this slab with Cl, CO and an adatom, a finer k-mesh than the energies' moved an energy of adsorption by up to 0.02 eV (0.9%), a wider cell (where the site was the same) by 0.02 eV (0.9%), and more held layers by 0.02 eV (1.2%), where the percentages are of those energies' mean size.", "series": ["Thermal ALD on RuAl(100) with Al(CH3)3 and then H2, in which the metal's precursor changes", "Thermal ALD on RuAl(100) from Ru(chd)(CO)3, in which the co-reactant changes", "Thermal ALD from Ru(chd)(CO)3 and Al(CH3)3 and then H2, in which the film or its face changes"], "conditions": "Ru(chd)(CO)3 at 10 Pa for 2 s, then Al(CH3)3 at 100 Pa for 10 s, then H2 at 100 Pa for 10 s, each followed by 5 s in vacuum. Single Al(CH3)3 units are in equilibrium with larger molecules, which are taken to land as such units with no barrier.", "method": {"slab": "The slab was cut from the crystal at rev-vdW-DF2's lattice (a = 2.993 Å), and is 8.8 Å thick, with its lowest 57% of atoms held and Al outermost. In rev-vdW-DF2 it had the lowest surface energy of 8 endings of 5 low-index faces that aren't polar, each in its smallest cell, at chemical potentials midway between those of the film's equilibria with its two neighbouring solids.", "dft": "Plane-wave PAW DFT in our DFT code. Each adsorbed fragment and each step was calculated alone on a slab about 11 to 14 Å wide. Learned potentials proposed poses and paths, and rev-vdW-DF2 gave the structures and the adsorbates' harmonic vibrations. r²SCAN+rVV10, optB88-vdW and RPBE are single points on those. optB88-vdW is close kin to rev-vdW-DF2, so their agreement shows little. RPBE has no dispersion, and can leave a molecule unbound on those structures, which acts as a false barrier to its landing, so its kinetics means little for bulky precursors.", "network": "The steps were listed by rule: the loss of each ligand, the scissions of small fragments, chosen transfers of H and of ligands, and the ways to volatile products. A step outside that list may be faster. A metal complex or silane that any of our cycles doses is taken only in the pose in which it lands, even where a step makes it on the face. Some have a form that is lower by 0.2 to about 2 eV, so such a step can be far too slow. A larger ligand breaks down only by the one or two routes that a rough search with the learned potential PET-MAD found easiest, and takes H in one order. That choice matters: for one Ru precursor, adding other cycles' carbon fragments cut the growth 7 to 600 times, and the precursor's own deposition thousands of times. The co-reactant by itself runs on all this cycle's steps, which depend on the precursor's ligands, so its own deposit, and whether growth counts as self-limited, can differ greatly between cycles on one face.", "rates": "Harmonic transition-state theory, on the adsorbates' own modes less a saddle's lowest, with those under 50 cm⁻¹ raised to that, and ideal gases with their full entropy. There's no tunnelling, and equivalent paths count once. Diffusion and a molecule's landing in its adsorbed state are assumed to have no barrier. An atom joins or leaves a solid, with no barrier, as a bare adatom. On a flat face a lone one usually lies well above the solid, so the last ligand may leave more easily at a real step or island. A metal atom can also do so with one of the face's O, as at a kink, and in a further run with one halogen. Either can give etching, which may or may not be real. Where DFT's layers of a compound film's own elements, or of Al or Zn, gather into islands, atoms also pass straight between those and the solids, which can speed etching as well as growth, though a step's values are a lone adatom's. Other atoms first have to leave theirs.", "simulation": "Our own mean-field rate equations, with 15 sites a nm² and nothing fitted to measurements, ran from the clean face for up to 100 cycles. Residues can go on building up for thousands, so even a growth that isn't marked as still changing may later fall, or stop. By-products never return, one with a metal, Si or B but no C or H leaves no faster than its vapour pressure in that functional allows (where it isn't also a reactant, and the calculated solids and 100 Pa of O2 can make it up; RPBE's is often many powers of ten above the others', and can give false etching), and the face keeps its structure. In a cycle, residues stay on top and block the face, and a solid that their chemical potentials favour is only noted. The precursor was also run by itself, on the steps that all its cycles on this face share, and once more with its metal's carbides, nitrides, oxides and phosphides free to grow and one atomic layer of the film within reach. Any carbon of its own can also become graphite, with no barrier, in a third such run, and in no other. In those three its own O, and its N except on a nitride, are crowded as its other fragments are. No other solid has a surface of its own, so the model can miss the growth of an oxide that ends a real window. The cycles ended sooner only where they repeated exactly, or were very slow to integrate. Any others are marked as still changing if their deposit varied by over 5% plus 0.005 atoms a nm² in the last 30, unless they swing. A swing's mean can depend on the time steps. The metal and each calculated compound of the film's two elements can grow, with no barrier to nucleation or to mixing, though a bare metal atom reaches a compound only through its pure solid, and one atomic layer of the earlier film can react in each cycle, or in the whole of a reactant's run by itself. Many windows rest on that depth. Bare foreign adatoms that are under 1e-20 a site name no solid, unless the face also holds islands of them, or bare carbon chains.", "crowding": "A fragment's binding weakens as in DFT's layers of it, or of one with the same two or more atoms other than H, and steeply beyond the densest, which a small cell can make too sharp for a large ligand. Any other, and NH3, is raised by the layer's spreading pressure times its van der Waals footprint, and if it's volatile by at most its binding. Any attraction in DFT's layers is left out, unless single atoms gather into islands. A gas with a calculated vapour pressure counts as volatile above 1e-4 Pa, a sharp switch that can itself start or stop the growth. Only this cycle's own layers lend their curves, so another cycle on this face may crowd the same fragment differently. A molecule that may lie on top of the layer takes almost no room, so one that evaporates slowly can pile up past a layer. A metal complex's saddle is raised as its reactants are, and any other by the mean of its two sides. There are no hydrogen bonds between unlike species, so NH3 and H2O are hindered too much. In 5678 of our rev-vdW-DF2 calculations of a fragment or a saddle in a layer of another, made after this rule was chosen, the mean rise was 0.52 eV, and 0.80 eV by this rule, whose mean error was 0.50 eV (77% of the rises' mean size). 40% of those layers were of O, CO, Cl or F, and 75% on pure metals. A full layer can jam, since a step's products need their whole size in it, which can give a false lack of growth. Growth can be very sensitive to those sizes: making one residue 7% smaller cut one cycle's a hundredfold, and giving fragments that differ only in H their own sizes, in place of one, moved some onsets by over 200 K, in several functionals alike. The model also assumes that H crowds only H, that bare metal atoms crowd only each other, that a co-reactant's own O, N, halogen, Si, B, Al or Zn species crowd only each other (but for O beside a halide or oxide precursor), and that all the rest crowd each other. In DFT's layers those groups do crowd each other. The assumption stands in for a real layer's defects and for reactions on top of it, so the groups' amounts can add up to more than a real face holds. One further run has a single group. Where a layer was calculated in two cells, and its lone fragment binds more strongly in the wider one than in the narrower, that gain is left out, as is any smaller repulsion."}, "checks_against_measurements": ["This model missed our pass mark against published processes (70% of each outcome right, and temperatures within 50 K, better than guessing their median and 75% in order). So did an earlier version, whose cases guided its changes. It ran at its own doses, on flat faces, and is fitted to no case, but wasn't built blind to any. Growth counted, self-limited or not, at any temperature that the paper tried, unless one foreign solid stayed favoured. The figures are rev-vdW-DF2's. Its new cases are too few for a pass. Of 6 processes that grew the metal, it grew it in 3, but all of those are just old cases with one more dose. In 6 that grew an oxide or a nitride, it grew no metal, but nothing else either. For 7 precursors, its temperatures of decomposition were a mean 219 K from the published ones (42% of the absolute temperature; +162 K with its sign), or 120 K (23%; +40 K) if their carbon can become graphite, against 85 K for guessing their median. Many of the published ones are only upper bounds, and one is disputed. On the old cases, which are no test of the changes, it grew the metal in 19 of the 24 that did (RPBE in 4, and rev-vdW-DF2 in 2 if every adsorbate crowds every other), and wrongly in 3 of the 11 that didn't. It was off by 78 K (16%; +58 K) in 18 lowest reported temperatures of growth, against 47 K for guessing, and by 267 K (50%; +255 K) in 8 of decomposition, or 126 K (24%; +37 K) with graphite, against 86 K. Temperatures outside 50 to 650 °C count as those ends, and without graphite 9 of the 15 precursors didn't decompose below 650 °C. Most of the processes that grew the metal burn the ligands of Ru, Rh or Ir, and none confirms the model's growth from a chloride, or of a silicide or an aluminide.", "Against the tabulated enthalpies of 26 whole reactions of 12 precursors (halides, carbonyls and RuO₄), for each molecule of precursor, the mean absolute error was 1.57 eV (47% of the mean size) in rev-vdW-DF2, 1.59 (47%) in r²SCAN+rVV10, 1.94 (57%) in optB88-vdW and 1.76 (52%) in RPBE. Every one was too far uphill in every method, so the methods' spread doesn't show this error. VASP repeated three of them in all but RPBE, and was a further 0.05 to 0.36 eV uphill (2% to 13% of the error). In rev-vdW-DF2, 93 differences between them of over 0.3 eV (5.1 on average) were 15% off, and 95% had the right sign. So rev-vdW-DF2 missed our pass mark (0.5 eV and 15%). For 3 that burn two precursors' ligands, the mean absolute error was 5.53 eV (8.9% of the mean size) in rev-vdW-DF2, 4.46 (7.1%) in r²SCAN+rVV10, 5.67 (9.1%) in optB88-vdW and 4.88 (7.8%) in RPBE. So rev-vdW-DF2 missed our pass mark (the same).", "Against 15 barriers of small molecules on Ru, Rh, Ir and NiAl, derived from measurements (three are those of functionals that match molecular beams, one of them RPBE), the mean absolute error was 0.41 eV (46% of the mean size) in rev-vdW-DF2, 0.50 (55%) in r²SCAN+rVV10, 0.35 (39%) in optB88-vdW and 0.16 (18%) in RPBE. On average rev-vdW-DF2 put the 7 from the gas 0.56 eV (77%) too low, the 5 splittings on the surface 0.29 eV (31%) too low and the 3 recombinations 0.28 eV (22%) too high. In rev-vdW-DF2, 29 differences between them of over 0.2 eV (0.87 on average) were 58% off, and 86% had the right sign. So rev-vdW-DF2 missed our pass mark (0.2 eV and 25%, with differences under 50% off and 85% right in sign). RPBE met it. Trends between faces are barely tested. No measured case had a halogen, a precursor or a large ligand, or was on Mo or a silicide.", "Against 9 binding energies of H, O and small molecules on Ru, Rh and Ir, derived from measurements, the mean absolute error was 0.33 eV (29% of the mean size) in rev-vdW-DF2, 0.49 (43%) in r²SCAN+rVV10, 0.33 (29%) in optB88-vdW and 0.29 (25%) in RPBE. In rev-vdW-DF2, all of them were too strong. RPBE's error is mostly that of NH₃ and two alkanes, which it binds too weakly or not at all. In rev-vdW-DF2, 7 differences between them of over 0.2 eV (0.61 on average) were 25% off, and 100% had the right sign. So rev-vdW-DF2 missed our pass mark (0.2 eV and 25%, with differences under 50% off and 85% right in sign). Trends between faces are barely tested. No measured case had a halogen, a precursor or a large ligand, or was on Mo or a compound."], "this_network": {"fragments": 77, "steps": {"with a saddle": 99, "with no saddle on their lowest proposed path": 2, "with an estimated top": 4}, "layers": 14}, "how_steps_are_given": "Each functional's list is the reaction energy and the barrier (electronic, in eV), and log10 of the rate constant per second at 200, 300 and 400 °C. All are for the bare face, and count from reactants that lie apart, so crowding changes them. A rate is the constant times each reactant's coverage, and a landing's is for one site at its dose's pressure. The bonds and the prefactor are rev-vdW-DF2's, and the prefactor goes with the electronic barrier at 300 °C. The lists of fastest steps rank only scissions, chosen transfers and desorption, and not additions or most other reverse steps, which may be faster.", "cycle": {"simulation": "rev-vdW-DF2's at 400 °C", "outcome": "growth, off the film's composition, with solid Al2O3 favoured; the co-reactant by itself, from the clean face, goes on depositing its own metal", "its last cycle's balance for each Ru atom, to two figures, without traces but with side reactions, which an endless supply of gas can make huge": "Ru(chd)(CO)3(g) + 14 Al(CH3)3(g) → 0.086 Ru4Al13(s) + 0.64 RuAl6(s) + 7.3 Al(s) + 1.8 AlH(CH3)2(g) + 0.29 chd(g) + 0.72 C6H6(g) + 0.29 C2H2(g) + 3 CO(g) + 0.4 H2(g) + 38 CH3(g)", "route": "One closed route along that cycle's net flows, for one unit of RuAl6. Others run beside it, so its net reaction needn't be the balance. By rev-vdW-DF2's free energies, about 1e-2 Pa of each by-product would stop it, and the model lets none build up. On balance this route takes up no H2.", "net": {"reaction": "Ru(chd)(CO)3(g) + 8 Al(CH3)3(g) → RuAl6(s) + 2 AlH(CH3)2(g) + C6H6(g) + 3 CO(g) + 20 CH3(g)", "electronic energy, and free energy at 200, 300 and 400 °C with each gas at 1 bar, in eV": {"rev-vdW-DF2": [37.09, 24.08, 21.81, 19.56], "r²SCAN+rVV10": [33.91, 20.91, 18.63, 16.39], "optB88-vdW": [37.02, 24.01, 21.74, 19.49], "RPBE": [34.17, 21.17, 18.89, 16.64]}, "agreement": "The functionals agree on the sign at 300 °C, where they differ by up to 3.18 eV, or 16% of its mean size.", "by_other_methods": {"about": "Enthalpy at 298 K, partly from measurement. The gases and the solid's free atoms are in each method, in Gaussians, with rev-vdW-DF2's vibrations. The atoms condense by their elements' measured enthalpies of sublimation (CRC Handbook, 2000), and a compound forms from its elements in rev-vdW-DF2. It has no spin–orbit coupling, whose lowering of a heavy atom would put deposition further downhill. No rate or simulation uses it. Against the tabulated enthalpies of 12 reductions of gaseous halides and oxides by H₂, the mean absolute error was 0.46 eV (20% of the mean size) in ωB97M-V, 0.55 (23%) in ωB97M(2) and 0.35 (15%) in CCSD(T). So ωB97M-V missed our pass mark (0.5 eV and 15%). On the 26 reactions by which the slabs' methods were checked, the mean absolute error was 0.72 eV (21% of the mean size) in ωB97M-V, 0.85 (25%) in ωB97M(2) and 0.32 (9.4%) in CCSD(T). On the 3 that burn ligands, the mean absolute error was 1.68 eV (2.7% of the mean size) in ωB97M-V, 1.68 (2.7%) in ωB97M(2) and 0.32 (2.1%) in CCSD(T) (on the 1 that gave a value). No scored case had Rh or Ir.", "enthalpy_at_25_°C_eV": {"CCSD(T)": 34.05, "ωB97M-V": 35.07, "ωB97M(2)": 35.87}}}, "doses": [{"dose": "Ru(chd)(CO)3", "sum": "Ru(chd)(CO)3(g) → Ru(CO)2* + C6H6(g) + CO(g) + 2 H*", "steps": [{"step": "Ru(chd)(CO)3(g) → Ru(chd)(CO)3*", "rev-vdW-DF2": [-1.51, 0.0, 3.7, 3.7, 3.6], "r²SCAN+rVV10": [-1.51, 0.0, 3.7, 3.7, 3.6], "optB88-vdW": [-1.68, 0.0, 3.7, 3.7, 3.6], "RPBE": [0.05, 0.05, -3.4, -3.2, -3.1]}, {"step": "Ru(chd)(CO)3* → Ru(cyclo[CH2CHCHCHCHCH])(CO)3* + H*", "rev-vdW-DF2": [-0.2, 0.97, 5.1, 6.7, 7.8], "r²SCAN+rVV10": [0.09, 1.05, 4.3, 6.0, 7.2], "optB88-vdW": [-0.24, 0.98, 5.0, 6.6, 7.7], "RPBE": [-0.09, 0.93, 5.5, 7.0, 8.1], "bonds_at_the_saddle": "C–H 1.65 Å", "log10_prefactor": 15.2}, {"step": "Ru(cyclo[CH2CHCHCHCHCH])(CO)3* → Ru(CO)3* + cyclo[CH2CHCHCHCHCH]*", "rev-vdW-DF2": [-1.98, 0.07, 12.1, 12.3, 12.4], "r²SCAN+rVV10": [-1.94, 0.07, 12.1, 12.3, 12.4], "optB88-vdW": [-1.98, 0.06, 12.2, 12.3, 12.4], "RPBE": [-2.31, 0.02, 12.6, 12.7, 12.7], "bonds_at_the_saddle": "Ru–C 2.73 Å", "log10_prefactor": 12.9}, {"step": "cyclo[CH2CHCHCHCHCH]* → C6H6* + H*", "rev-vdW-DF2": [-0.07, 0.96, 4.8, 6.6, 7.8], "r²SCAN+rVV10": [-0.02, 0.88, 5.7, 7.2, 8.3], "optB88-vdW": [-0.11, 0.94, 5.0, 6.7, 7.8], "RPBE": [-0.12, 0.84, 6.1, 7.6, 8.6], "bonds_at_the_saddle": "C–H 1.70 Å", "log10_prefactor": 15.0}, {"step": "C6H6* → C6H6(g)", "rev-vdW-DF2": [1.11, 1.11, 5.1, 7.1, 8.5], "r²SCAN+rVV10": [1.0, 1.0, 6.4, 8.2, 9.4], "optB88-vdW": [1.15, 1.15, 4.8, 6.8, 8.3], "RPBE": [0.08, 0.08, 13.0, 13.1, 13.1], "log10_prefactor": 16.9}, {"step": "Ru(CO)3* → Ru(CO)2* + CO*", "rev-vdW-DF2": [0.96, 1.55, -3.7, -0.9, 1.1], "r²SCAN+rVV10": [1.18, 1.76, -6.0, -2.8, -0.6], "optB88-vdW": [0.87, 1.52, -3.4, -0.7, 1.2], "RPBE": [0.83, 1.77, -6.1, -2.9, -0.6], "bonds_at_the_saddle": "Ru–C 3.48 Å", "log10_prefactor": 12.7}, {"step": "CO* → CO(g)", "rev-vdW-DF2": [0.86, 0.86, 6.8, 8.2, 9.2], "r²SCAN+rVV10": [0.86, 0.86, 6.7, 8.2, 9.1], "optB88-vdW": [0.88, 0.88, 6.6, 8.0, 9.0], "RPBE": [0.59, 0.59, 9.6, 10.5, 11.1], "log10_prefactor": 15.7}]}, {"dose": "Al(CH3)3", "sum": "8 Al(CH3)3(g) + Ru(CO)2* + 2 H* → RuAl6(s) + 2 AlH(CH3)2(g) + 2 CO(g) + 20 CH3(g)", "steps": [{"step": "Al(CH3)3(g) → Al(CH3)3*", "times": "8", "rev-vdW-DF2": [-1.49, 0.0, 5.0, 4.9, 4.9], "r²SCAN+rVV10": [-1.71, 0.0, 5.0, 4.9, 4.9], "optB88-vdW": [-1.47, 0.0, 5.0, 4.9, 4.9], "RPBE": [-0.55, 0.0, 4.2, 3.4, 2.9]}, {"step": "Al(CH3)3* → Al(CH3)2* + CH3*", "times": "8", "rev-vdW-DF2": [0.43, 0.95, 3.7, 5.4, 6.6], "r²SCAN+rVV10": [0.63, 1.13, 1.8, 3.8, 5.3], "optB88-vdW": [0.37, 0.91, 4.1, 5.8, 6.9], "RPBE": [0.24, 0.85, 4.7, 6.3, 7.3], "bonds_at_the_saddle": "Al–C 3.68 Å", "log10_prefactor": 13.7}, {"step": "Ru(CO)2* → Ru(CO)* + CO*", "rev-vdW-DF2": [1.45, 2.0, -8.7, -5.1, -2.5], "r²SCAN+rVV10": [1.65, 2.22, -11.1, -7.0, -4.2], "optB88-vdW": [1.36, 1.98, -8.6, -5.0, -2.4], "RPBE": [1.35, 2.21, -11.0, -7.0, -4.1], "bonds_at_the_saddle": "Ru–C 3.40 Å", "log10_prefactor": 12.5}, {"step": "Al(CH3)2* → Al(CH3)* + CH3*", "times": "6", "rev-vdW-DF2": [0.34, 0.6, 6.4, 7.4, 8.2], "r²SCAN+rVV10": [0.66, 0.93, 2.8, 4.5, 5.7], "optB88-vdW": [0.33, 0.55, 6.9, 7.9, 8.6], "RPBE": [0.27, 0.68, 5.5, 6.7, 7.6], "bonds_at_the_saddle": "Al–C 3.56 Å", "log10_prefactor": 12.7}, {"step": "Al(CH3)2* + H* → AlH(CH3)2*", "times": "2", "rev-vdW-DF2": [-0.85, 0.23, 10.9, 11.3, 11.6], "r²SCAN+rVV10": [-1.06, 0.22, 11.0, 11.4, 11.6], "optB88-vdW": [-0.81, 0.24, 10.8, 11.2, 11.5], "RPBE": [-0.76, 0.24, 10.8, 11.2, 11.5], "bonds_at_the_saddle": "Al–H 3.69 Å", "log10_prefactor": 13.3}, {"step": "AlH(CH3)2* → AlH(CH3)2(g)", "times": "2", "rev-vdW-DF2": [1.99, 1.99, -1.8, 1.7, 4.1], "r²SCAN+rVV10": [2.23, 2.23, -4.4, -0.4, 2.3], "optB88-vdW": [1.97, 1.97, -1.6, 1.9, 4.3], "RPBE": [1.28, 1.28, 5.8, 8.0, 9.5], "log10_prefactor": 19.2}, {"step": "Ru(CO)* → Ru* + CO*", "rev-vdW-DF2": [1.42, 1.91, -8.1, -4.6, -2.2], "r²SCAN+rVV10": [1.49, 1.99, -9.0, -5.4, -2.8], "optB88-vdW": [1.35, 1.91, -8.1, -4.6, -2.2], "RPBE": [1.37, 2.17, -10.9, -7.0, -4.2], "bonds_at_the_saddle": "Ru–C 3.42 Å", "log10_prefactor": 12.2}, {"step": "Al(CH3)* → Al* + CH3*", "times": "6", "rev-vdW-DF2": [-0.21, 0.18, 10.7, 11.0, 11.3], "r²SCAN+rVV10": [-0.04, 0.4, 8.4, 9.1, 9.6], "optB88-vdW": [-0.28, 0.11, 11.5, 11.7, 11.8], "RPBE": [-0.32, 0.21, 10.4, 10.8, 11.1], "bonds_at_the_saddle": "Al–C 2.97 Å", "log10_prefactor": 12.7}, {"step": "CO* → CO(g)", "times": "2", "values": "as above"}, {"step": "CH3* → CH3(g)", "times": "20", "rev-vdW-DF2": [2.35, 2.35, -8.4, -4.3, -1.4], "r²SCAN+rVV10": [2.12, 2.12, -5.9, -2.2, 0.3], "optB88-vdW": [2.38, 2.38, -8.7, -4.5, -1.6], "RPBE": [2.03, 2.03, -5.0, -1.5, 1.0], "log10_prefactor": 16.4}, {"step": "Ru* → Ru(s)", "reaction_energy_eV": {"rev-vdW-DF2": -1.54, "r²SCAN+rVV10": -1.83, "optB88-vdW": -1.37, "RPBE": -1.11}}, {"step": "4/13 Ru(s) + Al* → 1/13 Ru4Al13(s)", "times": "13/4", "reaction_energy_eV": {"rev-vdW-DF2": -1.43, "r²SCAN+rVV10": -1.78, "optB88-vdW": -1.38, "RPBE": -1.39}}, {"step": "1/11 Ru4Al13(s) + Al* → 4/11 RuAl6(s)", "times": "11/4", "reaction_energy_eV": {"rev-vdW-DF2": -0.8, "r²SCAN+rVV10": -1.06, "optB88-vdW": -0.71, "RPBE": -0.76}}]}]}, "competing_reactions": {"fastest_steps_of_each_reactant_and_ligand": {"Ru(chd)(CO)3*": [{"step": "Ru(chd)(CO)3* → Ru(chd)(CO)2* + CO*", "note": "Its top is the highest of several saddles.", "rev-vdW-DF2": [-1.05, 0.59, 5.8, 6.8, 7.6], "r²SCAN+rVV10": [-1.01, 0.61, 5.6, 6.6, 7.4], "optB88-vdW": [-0.98, 0.63, 5.4, 6.5, 7.3], "RPBE": [-1.18, 0.87, 2.8, 4.4, 5.5], "bonds_at_the_saddle": "Ru–C 2.83 Å", "log10_prefactor": 12.0}, {"step": "Ru(chd)(CO)3* → Ru(cyclo[CH2CHCHCHCHCH])(CO)3* + H*", "values": "as above"}, {"step": "Ru(chd)(CO)3* → Ru(chd)(CO)3(g)", "rev-vdW-DF2": [1.51, 1.51, 3.4, 6.2, 8.1], "r²SCAN+rVV10": [1.51, 1.51, 3.4, 6.2, 8.1], "optB88-vdW": [1.68, 1.68, 1.6, 4.7, 6.8], "RPBE": [-0.05, 0.0, 13.0, 13.1, 13.1], "log10_prefactor": 19.5}], "Al(CH3)3*": [{"step": "Al(CH3)3* → Al(CH3)3(g)", "rev-vdW-DF2": [1.49, 1.49, 3.7, 6.3, 8.1], "r²SCAN+rVV10": [1.71, 1.71, 1.4, 4.4, 6.5], "optB88-vdW": [1.47, 1.47, 3.9, 6.5, 8.2], "RPBE": [0.55, 0.55, 13.0, 13.1, 13.1], "log10_prefactor": 19.4}, {"step": "Al(CH3)3* → Al(CH3)2* + CH3*", "values": "as above"}], "H2*": [{"step": "H2* → H2(g)", "rev-vdW-DF2": [0.05, 0.05, 11.7, 11.7, 11.6], "r²SCAN+rVV10": [0.04, 0.04, 11.8, 11.7, 11.6], "optB88-vdW": [0.06, 0.06, 11.6, 11.6, 11.5], "RPBE": [-0.01, 0.0, 12.3, 12.1, 12.0], "log10_prefactor": 12.1}, {"step": "H2* → 2 H*", "rev-vdW-DF2": [-0.34, 0.86, 1.5, 2.9, 3.9], "r²SCAN+rVV10": [-0.15, 0.84, 1.6, 3.0, 4.0], "optB88-vdW": [-0.44, 0.91, 0.9, 2.4, 3.4], "RPBE": [-0.33, 0.98, 0.2, 1.8, 3.0], "bonds_at_the_saddle": "H–H 1.11 Å", "log10_prefactor": 10.4}], "chd*": [{"step": "chd* → cyclo[CH2CHCHCHCHCH]* + H*", "rev-vdW-DF2": [0.14, 1.09, 3.0, 4.9, 6.2], "r²SCAN+rVV10": [0.38, 1.2, 1.8, 3.9, 5.4], "optB88-vdW": [0.06, 1.07, 3.3, 5.1, 6.4], "RPBE": [0.17, 1.1, 2.9, 4.8, 6.1], "bonds_at_the_saddle": "C–H 1.85 Å", "log10_prefactor": 14.5}, {"step": "chd* → chd(g)", "rev-vdW-DF2": [1.75, 1.75, -0.1, 3.1, 5.3], "r²SCAN+rVV10": [1.69, 1.69, 0.6, 3.7, 5.8], "optB88-vdW": [1.82, 1.82, -0.8, 2.5, 4.8], "RPBE": [0.72, 0.72, 10.9, 12.2, 13.0], "log10_prefactor": 18.5}], "CO*": [{"step": "CO* → CO(g)", "values": "as above"}, {"step": "CO* → C* + O*", "rev-vdW-DF2": [-0.47, 0.68, 4.5, 5.7, 6.5], "r²SCAN+rVV10": [-0.29, 0.87, 2.5, 4.0, 5.1], "optB88-vdW": [-0.59, 0.61, 5.3, 6.3, 7.0], "RPBE": [-0.27, 1.0, 1.1, 2.9, 4.1], "bonds_at_the_saddle": "C–O 2.13 Å", "log10_prefactor": 11.7}], "CH3*": [{"step": "CH3* → CH2* + H*", "rev-vdW-DF2": [0.78, 1.94, -7.1, -3.8, -1.4], "r²SCAN+rVV10": [1.02, 2.0, -7.7, -4.3, -1.8], "optB88-vdW": [0.7, 2.04, -8.2, -4.7, -2.2], "RPBE": [0.83, 2.09, -8.7, -5.1, -2.5], "bonds_at_the_saddle": "C–H 1.45 Å", "log10_prefactor": 13.3}, {"step": "CH3* → CH3(g)", "values": "as above"}]}, "the_precursor_alone": {"about": "One dose and purge of the precursor on the clean face at 400 °C, in rev-vdW-DF2's simulation.", "gases_given_off_less_taken_up_per_nm2": {"Ru(chd)(CO)3(g)": -3.6, "CO(g)": 3.3, "C6H6(g)": 3.0, "H2(g)": 2.4, "chd(g)": 0.58, "CH3(g)": 0.29, "CH4(g)": 0.043}, "left_on_each_nm2": {"Ru(CO)2*": 3.5, "O*": 0.37, "Ru(CO)*": 0.069}, "one_of_its_routes": "Ru(chd)(CO)3(g) → Ru(CO)2* + C6H6(g) + CO(g) + H2(g)", "steps": [{"step": "Ru(chd)(CO)3(g) → Ru(chd)(CO)3*", "values": "as above"}, {"step": "Ru(chd)(CO)3* → Ru(cyclo[CH2CHCHCHCHCH])(CO)3* + H*", "values": "as above"}, {"step": "Ru(cyclo[CH2CHCHCHCHCH])(CO)3* → Ru(CO)3* + cyclo[CH2CHCHCHCHCH]*", "values": "as above"}, {"step": "cyclo[CH2CHCHCHCHCH]* → C6H6* + H*", "values": "as above"}, {"step": "C6H6* → C6H6(g)", "values": "as above"}, {"step": "Ru(CO)3* → Ru(CO)2* + CO*", "values": "as above"}, {"step": "CO* → CO(g)", "values": "as above"}, {"step": "2 H* → H2*", "rev-vdW-DF2": [0.34, 1.19, 0.7, 2.8, 4.3], "r²SCAN+rVV10": [0.15, 1.0, 2.8, 4.5, 5.8], "optB88-vdW": [0.44, 1.35, -1.0, 1.4, 3.2], "RPBE": [0.33, 1.31, -0.6, 1.8, 3.5], "bonds_at_the_saddle": "H–H 1.11 Å", "log10_prefactor": 13.3}, {"step": "H2* → H2(g)", "values": "as above"}]}, "by_thermodynamics": {"about": "Each reactant's most favourable overall reaction by itself or with the film, whatever its rate, among the calculated solids and this network's gases, by rev-vdW-DF2's free energy at 300 °C.", "Ru(chd)(CO)3": {"reaction": "2 RuAl(s) + Ru(chd)(CO)3(g) → Al2O3(s) + 3 Ru(s) + 7 C(s) + 2 CH4(g)", "electronic energy, and free energy at 200, 300 and 400 °C with each gas at 1 bar, in eV": {"rev-vdW-DF2": [-11.37, -11.2, -11.16, -11.09], "r²SCAN+rVV10": [-12.07, -11.9, -11.85, -11.79], "optB88-vdW": [-11.87, -11.71, -11.66, -11.59], "RPBE": [-8.23, -8.06, -8.02, -7.95]}, "agreement": "The functionals agree on the sign at 300 °C, where they differ by up to 3.83 eV, or 36% of its mean size."}, "Al(CH3)3": {"reaction": "2 RuAl(s) + Al(CH3)3(g) → Ru2Al3(s) + 3/4 C(s) + 9/4 CH4(g)", "electronic energy, and free energy at 200, 300 and 400 °C with each gas at 1 bar, in eV": {"rev-vdW-DF2": [-2.11, -2.4, -2.47, -2.52], "r²SCAN+rVV10": [-2.29, -2.58, -2.64, -2.7], "optB88-vdW": [-1.95, -2.24, -2.3, -2.36], "RPBE": [-1.98, -2.27, -2.34, -2.4]}, "agreement": "The functionals agree on the sign at 300 °C, where they differ by up to 0.34 eV, or 14% of its mean size."}, "H2": "none"}, "decomposition_in_the_gas": {"method": "Single points in Gaussian bases in our DFT code, on PBE0-D3(BJ) structures, for the single steps that a search with the learned potential OrbMol-v2 found likeliest. Saddles have transition-state theory's rates, and bonds that break without one a ceiling, from rejoining at every collision. The rates are for 10 Pa of the vapour in 100 Pa of N2, and are forward ones alone, so less is lost where the products rejoin. Surfaces, chains and routes of several steps aren't counted, and can be far faster. Against 5 measured rates of silanes' and aluminium alkyls' eliminations at high pressure, the rates were off by a mean factor of 18.1 in ωB97M-V, 19.8 in PBE0-D3(BJ) and 86.0 in r²SCAN-D4. As free-energy barriers, in ωB97M-V, 8 differences between them of over 0.2 eV (0.68 on average) were 29% off, and 100% had the right sign. So ωB97M-V missed our pass mark (tenfold, with differences under 50% off and 85% right in sign). No transition metal's rate was checked, nor the slowing at low pressure. These rates aren't in the simulation.", "Ru(chd)(CO)3": {"fastest_at_400_°C": "Ru(chd)(CO)3 → Ru(chd)(CO)2 + CO", "doubts": ["A cyclic diene can pass its hydrogens to the metal and on to another ligand, or lose them as H2, in several steps, which the total lacks."], "log10 of a ceiling on the calculated channels' forward rate per second at 200, 300 and 400 °C": {"ωB97M-V": [0.9, 4.0, 5.7], "PBE0-D3(BJ)": [-1.1, 2.3, 4.6], "r²SCAN-D4": [-1.6, 1.9, 4.3], "ωB97M(2)": [-0.6, 2.7, 4.9], "CCSD(T)": [0.6, 3.7, 5.6]}}, "Al(CH3)3": {"fastest_at_400_°C": "Al(CH3)3 → Al(CH3)2 + CH3", "log10 of a ceiling on the calculated channels' forward rate per second at 200, 300 and 400 °C": {"ωB97M-V": [-21.6, -14.8, -9.9], "PBE0-D3(BJ)": [-18.9, -12.6, -8.1], "r²SCAN-D4": [-17.6, -11.4, -7.1], "ωB97M(2)": [-21.1, -14.3, -9.6], "CCSD(T)": [-20.3, -13.7, -9.0]}}, "H2": {"fastest_at_400_°C": "H2 → 2 H", "log10 of a ceiling on the calculated channels' forward rate per second at 200, 300 and 400 °C": {"ωB97M-V": [-39.8, -31.6, -25.8], "PBE0-D3(BJ)": [-38.0, -30.1, -24.5], "r²SCAN-D4": [-39.4, -31.3, -25.6], "ωB97M(2)": [-39.8, -31.6, -25.8], "CCSD(T)": [-40.2, -31.9, -26.1]}}}}, "simulated_growth": {"about": "Simulated every 25 °C. Growth is the metal's atoms a nm² in the last cycle, and counts from 0.15. It's unlimited, as in chemical vapour deposition, if it's over 30 or if a dose of the precursor by itself still deposits over a quarter as much after 200 to 1,900 s of it, on the shared steps, which lack any traps or routes that this cycle's add. That deposit may then still be changing, by tenfold or more. What one reactant deposits otherwise is named at about that share, and etching is a net loss of the metal. Such rates assume an endless supply of gas. Self-limited growth needn't be saturated, since the cycle may clear the residues that stop a reactant by itself. A window is where growth is self-limited, the metal's share of the deposit is within 9 at.% of the film's, the precursor doesn't go on depositing with its residues, and no foreign solid is named. One is named only if it's favoured at the end of every dose (in unlimited growth, of the precursor's), among the elements and the incomplete set of compounds, nearly all binary, that were calculated. The face also has to hold over one atom a nm² of each of its foreign elements, even if only in whole ligands, so a solid may be favoured within a window too. Of several, the one that gains most for each of its atoms is named, though another may be more stable. All four functionals put every checked deposition from a halide, a carbonyl or RuO4 too far uphill, by about half of its enthalpy's mean size, so a lack of growth, or etching, may be false even where they agree.", "doubt": "Any metal from the precursor by itself grows at this compound face's rates, though it would soon cover the face, so such growth may be false. The precursor's carbon has no sink in the model's main runs, so any that stays shuts the face, and limits the growth by assumption. A lack of deposition by the precursor alone, or a window's upper end, is therefore no sign that it's stable. In the other limit, if its carbon can also become graphite with no barrier, which may be too easy, the precursor alone first goes on depositing at 425 °C in rev-vdW-DF2. Only bare C atoms and chains become graphite, so any other fragments can jam the face, and delay that by over 100 K.", "rev-vdW-DF2": {"outcomes": {"50 to 200 °C": "no growth of RuAl, with solid C favoured", "225 to 325 °C": "no growth of RuAl, with solid Al2O3 favoured", "350 °C": "no growth of RuAl, with solid Al2O3 favoured; the co-reactant by itself, from the clean face, goes on depositing its own metal", "375 °C": "the cycles deposit an excess of the co-reactant's metal, with solid Al2O3 favoured; the co-reactant by itself, from the clean face, goes on depositing its own metal", "400 to 450 °C": "growth, off the film's composition, with solid Al2O3 favoured; the co-reactant by itself, from the clean face, goes on depositing its own metal", "475 to 550 °C": "unlimited growth, off the film's composition, with solid Al2O3 favoured; the co-reactant by itself, from the clean face, goes on depositing its own metal", "575 to 650 °C": "unlimited growth, off the film's composition, with solid C favoured; the co-reactant by itself, from the clean face, goes on depositing its own metal"}, "°C": [100, 150, 200, 250, 300, 350, 400], "Ru in a cycle": [0, 0, 0, 0, 0, 0.017], "Al in a cycle": [0, 0, 0.014, 0, 0.034, 0.36, 3.5], "Ru from the precursor alone, with no sink for its carbon": [0, 0, 0, 0, 0, 0, 0.054], "Ru from the precursor alone, if its residues can form solids, and its carbon graphite, with no barrier": [0, 0, 0, 0, 0, 0, 0.054], "atoms from Al(CH3)3 alone, in one dose after a long exposure of the clean face": [0, 0, 0.0089, 0, 0.0097, 0.36], "still_changing_in_the_last_cycle": "300 to 325 °C", "C left in broken ligands by its first dose": [0], "at_350_°C_where_the_cycles_give_no_growth": {"most_limiting_step": "Ru(CO)2* → Ru(CO)* + CO*, in the dose and purge of Al(CH3)3. Its barrier on the bare face is 2.00 eV. Made ten times faster both ways, it raises the growth a few cycles later from 0.018 to 0.035, the most of 22 tried that pile up no residue. Over the last 20 of 200 more cycles the mean growth is 0.065 with that haste, and 0.02 without."}}, "r²SCAN+rVV10": {"°C": [100, 150, 200, 250, 300, 350, 400], "Ru in a cycle": [0, 0, 0, 0, 0, 0, 0.0089], "Al in a cycle": [0, 0, 0, 0.056], "Ru from the precursor alone, with no sink for its carbon": [0, 0, 0, 0, 0, 0, 0], "Ru from the precursor alone, if its residues can form solids, and its carbon graphite, with no barrier": [0, 0, 0, 0, 0, 0, 0], "atoms from Al(CH3)3 alone, in one dose after a long exposure of the clean face": [0, 0, 0.0057, 0.041, 0.77, 65], "still_changing_in_the_last_cycle": "250 to 275 °C", "C left in broken ligands by its first dose": [0, 0], "at_300_°C_where_the_cycles_give_no_growth": {"most_limiting_step": "Ru(CO)2* → Ru(CO)* + CO*, in the dose and purge of H2. Its barrier on the bare face is 2.22 eV. Made ten times faster both ways, it raises the growth a few cycles later from 2e-07 to 3.4e-07, the most of 1 tried that pile up no residue. Over the last 20 of 200 more cycles the mean growth is 3.9e-06 with that haste, and 5.6e-07 without."}}, "optB88-vdW": {"outcomes": {"50 to 175 °C": "no growth of RuAl, with solid C favoured", "200 to 325 °C": "no growth of RuAl, with solid Al2O3 favoured", "350 to 375 °C": "no growth of RuAl, with solid Al2O3 favoured; the co-reactant by itself, from the clean face, goes on depositing its own metal", "400 to 425 °C": "growth, off the film's composition, with solid Al2O3 favoured; the co-reactant by itself, from the clean face, goes on depositing its own metal", "450 to 525 °C": "unlimited growth, off the film's composition, with solid Al2O3 favoured; the co-reactant by itself, from the clean face, goes on depositing its own metal", "550 to 575 °C": "unlimited growth, off the film's composition, with solid Al2O3 favoured; a dose converts or removes nearly all of the main solid within reach, so the amounts may depend on that assumed depth; the co-reactant by itself, from the clean face, goes on depositing its own metal", "600 to 650 °C": "unlimited growth, off the film's composition, with solid C favoured; the co-reactant by itself, from the clean face, goes on depositing its own metal"}, "°C": [100, 150, 200, 250, 300, 350, 400], "Ru in a cycle": [0, 0, 0, 0, 0, 0.021, 0.34], "Al in a cycle": [0, 0, 0.013, 0, 0.031, 0.27], "Ru from the precursor alone, with no sink for its carbon": [0, 0, 0, 0, 0, 0, 0.065], "Ru from the precursor alone, if its residues can form solids, and its carbon graphite, with no barrier": [0, 0, 0, 0, 0, 0, 0.065], "atoms from Al(CH3)3 alone, in one dose after a long exposure of the clean face": [0, 0, 0.0087, 0, 0.0086], "still_changing_in_the_last_cycle": "225 and 300 to 325 °C", "C left in broken ligands by its first dose": [0], "at_375_°C_where_the_cycles_give_no_growth": {"most_limiting_step": "Ru(CO)2* → Ru(CO)* + CO*, in the dose and purge of Al(CH3)3. Its barrier on the bare face is 1.98 eV. Made ten times faster both ways, it raises the growth a few cycles later from 0.098 to 0.25, the most of 19 tried that pile up no residue. Over the last 20 of 200 more cycles the mean growth is 0.27 with that haste, and 0.1 without."}}, "RPBE": {"°C": [100, 150, 200, 250, 300, 350, 400], "Ru in a cycle": [0, 0, 0, 0, 0, 0, 0], "Al in a cycle": [0, 0, 0, 0.025, 0.054, 0.089, 0.12], "Ru from the precursor alone, with no sink for its carbon": [0, 0, 0, 0, 0, 0, 0], "Ru from the precursor alone, if its residues can form solids, and its carbon graphite, with no barrier": [0, 0, 0, 0, 0, 0, 0], "atoms from Al(CH3)3 alone, in one dose after a long exposure of the clean face": [0, 0, 0, 0.021, 0.059, 0.11, 0.18], "still_changing_in_the_last_cycle": "325 to 475 °C", "C left in broken ligands by its first dose": [0, 0, 0, 0, 0, 0, 0]}, "rev-vdW-DF2, if every adsorbate crowds every other": {"50 to 225 °C": "no growth of RuAl, with solid C favoured", "250 to 325 °C": "no growth of RuAl, with solid Al2O3 favoured", "350 °C": "no growth of RuAl, with solid Al2O3 favoured; the co-reactant by itself, from the clean face, goes on depositing its own metal", "375 °C": "the cycles deposit an excess of the co-reactant's metal, with solid Al2O3 favoured; the co-reactant by itself, from the clean face, goes on depositing its own metal", "400 °C": "growth, off the film's composition, with solid C favoured; the co-reactant by itself, from the clean face, goes on depositing its own metal", "425 to 575 °C": "unlimited growth, off the film's composition, with solid Al2O3 favoured; the co-reactant by itself, from the clean face, goes on depositing its own metal", "600 to 650 °C": "unlimited growth, off the film's composition, with solid C favoured; the co-reactant by itself, from the clean face, goes on depositing its own metal"}}, "one_simulated_cycle": {"about": "Cycle 78 of rev-vdW-DF2's simulation at 400 °C, on each nm². Only the largest amounts are given.", "doses": [{"dose": "Ru(chd)(CO)3", "gases_given_off_less_taken_up": {"CO(g)": 0.39, "Ru(chd)(CO)3(g)": -0.28, "C6H6(g)": 0.2, "H2(g)": 0.2, "chd(g)": 0.081}, "left_after_its_purge": {"Al*": 8.5, "Ru(CO)2*": 2.8, "Ru(CO)*": 1.2}, "change_in_solids": {"Al(s)": -0.16}}, {"dose": "Al(CH3)3", "gases_given_off_less_taken_up": {"CH3(g)": 11, "Al(CH3)3(g)": -4.0, "AlH(CH3)2(g)": 0.52, "CO(g)": 0.23}, "left_after_its_purge": {"Al*": 8.5, "Ru(CO)2*": 2.6, "Ru(CO)*": 1.2, "C2*": 0.082}, "change_in_solids": {"Al(s)": 2.9, "RuAl6(s)": 0.09}}, {"dose": "H2", "gases_given_off_less_taken_up": {"CO(g)": 0.23, "H2(g)": -0.086, "C2H2(g)": 0.08}, "left_after_its_purge": {"Al*": 8.5, "Ru(CO)2*": 2.5, "Ru(CO)*": 1.2}, "change_in_solids": {"Al(s)": -0.62, "RuAl6(s)": 0.09}}]}, "simulated_window_up_to_400_°C": {"rev-vdW-DF2": "none", "r²SCAN+rVV10": "none", "optB88-vdW": "none", "RPBE": "none", "agreement": "No functional has one.", "rev-vdW-DF2, if every adsorbate crowds every other": "none"}}